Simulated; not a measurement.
{"title": "H• breaking the Si–Ge dimer bond of (*Ge)(*GeH)(*Si)SiH, from the Si side, on Si₀.₅Ge₀.₅(100)-(2×1), with one H on each dimer atom, at site 2", "sort": "a radical's attack on a dimer bond", "process": "chemical etching, by neutral molecules or atoms in a vacuum, with no ions, light or solvent", "equation": "(*Ge)(*GeH)(*Si)SiH + H(g) → (*Ge)(*Si)SiH₂ + *GeH•", "notation": "A star marks an atom that is bound to the rest of the solid, a dot a dangling bond, and (g) one molecule or atom in the gas.", "surface": "Si₀.₅Ge₀.₅(100)-(2×1), with one H on each dimer atom.", "molecules": ["H, hydrogen atom"], "series": [{"series": "A radical breaks one of a surface atom's bonds (the etchant: H; the surface: Si₀.₅Ge₀.₅(100)-(2×1), with one H on each dimer atom; the site: 2; the atom's end groups: H; the atom's bonds to the solid: 3; the atom that the radical attacks: the reacting one; the kind of bond: one to the solid)", "what_changes": "the bond", "here": "to *GeH (a dimer bond)"}, {"series": "A radical breaks one of a surface atom's bonds (the etchant: H; the atom's end groups: H; the atom's bonds to the solid: 3; the atom that the radical attacks: the reacting one; the kind of bond: one to the solid)", "what_changes": "the surface and its site, and where an atom has unlike bonds the one that breaks", "here": "Si₀.₅Ge₀.₅(100)-(2×1), with one H on each dimer atom; site 2; (*Ge)(*GeH)(*Si)SiH; bond to *GeH (a dimer bond)"}, {"series": "A radical breaks one of a surface atom's bonds (the etchant: H; the surface: Si₀.₅Ge₀.₅(100)-(2×1), with one H on each dimer atom; the site: 2; the atom's end groups at first: H; the atom that the radical attacks: the reacting one; the kind of bond: one to the solid; the earlier steps' gas: H₂)", "what_changes": "the number of earlier steps on that atom, and where an atom has unlike bonds the one that breaks", "here": "0, (*Ge)(*GeH)(*Si)SiH, bond to *GeH (a dimer bond)"}], "method": {"slab": "The slab was cut from the bulk crystal, with 7 atomic layers and an H-capped back. The lowest 2 layers and their H are held. For this record DFT relaxed all but the 32 held atoms of the slab's 80 (Ge₂₈Si₂₈H₂₄), in a periodic cell of 11.07 by 11.07 Å at 90° (1.22 nm²) that is 25 Å high.", "dft": "Plane-wave PAW DFT, with a cutoff of 510 eV (around which the plane waves fade out), a 2×2 mesh of k-points shifted from Γ by 0.5 and 0.5 of a step, Gaussian smearing of 0.01 eV and a dipole correction. Each gas is one molecule in a box, at the same cutoff. Structures were converged on r²SCAN+rVV10's own forces, to 0.03 eV/Å unless a doubt says otherwise, by our optimiser, in which a learned potential only chooses the next point. Each energy is then a single point with a search for lower electronic states, magnetic ones included. The values in HSE06-D3(BJ), rev-vdW-DF2 and RPBE are such single points on r²SCAN+rVV10's structures, and not those methods' own minima or saddles. RPBE has no dispersion term, so can put a state that dispersion binds, as it does a large adsorbed molecule, far too high.", "search": "Paths were searched with the potential PET-MAD (PET-MAD-S 1.6, learned from r²SCAN without spin), with D3(BJ) added. From 1 choice of reacting atoms it relaxed 80 poses with the bonds half made, tried to climb from 5 of them to saddles, and drove the bonds from 26 other starts, and found 9 paths, repeats included. The lowest paths, if any, were then tried in DFT. A lower path, or another reaction altogether, may exist. Any barrier between the gas and the path's start wasn't searched for in DFT. Beside those counts, a second search from 26 new starts, with another learned potential, offered DFT no further path. Paths that begin after some other reaction were refused. That was so for 8 of the first search's tries, so another reaction may come first. The lowest product was also sought by a second search, from new starts. Products with no other broken bond were also sought from every side of the bond. The searches for paths gave DFT none of this step. In a further try DFT led the etchant to the bond along 5 open lines, which PET-MAD had helped to choose. On a line, one of the etchant's atoms was held near points 0.2 Å apart while the rest relaxed roughly, and was then let go. Saddles were sought freely from the humps of any line that ended as asked. Of 5 starts, 3 gave the step's new bonds with no other change, and 2 took the etchant to another atom or bond. The path that is given came from that try.", "clusters": "A value “on a cluster” is the slab's in HSE06-D3(BJ), plus the named method's less HSE06-D3(BJ)'s on H15Ge5Si4, which is cut from each structure around the reacting atoms, with H on its 12 cut bonds. A gas is its own cluster. Those runs are the DFT code's, all-electron and scalar-relativistic, with the functionals in x2c-TZVPPall with added diffuse functions, and with no counterpoise correction. Whatever the cluster leaves out, such as most of a molecule's binding by dispersion, stays the hybrid's. As a test of the cut, the change from r²SCAN+rVV10 to HSE06-D3(BJ) in the reaction energy differs by 0.02 eV between cluster and slab, or 1% of that value.", "zero_point_terms": "They are harmonic, from the vibrations of 9 atoms at and around the reacting bonds, with all the others held.", "warnings": "The optimiser's points go through the program's interface for dynamics, which can warn of a trajectory's energy whenever the search jumps to an unrelated structure. A real change of electronic state at a given structure shows against its single point, and is then listed as a doubt."}, "known_errors": ["For five abstractions of H from silanes and germane by H or Br atoms in the gas, whose measured activation energies are 0.03 to 0.22 eV, r²SCAN+rVV10 and HSE06-D3(BJ) gave no barrier, and CCSD(T) on r²SCAN+rVV10's paths was 67% too low, so all missed our mark. The highest step of one atom's removal didn't predict the measured activation energies of eight whole etches of Si and SiO₂, and missed our mark. Three of those, all by halogens or their atoms, had a stage for which no path to a stable product was found, and the other five were off by 0.8 eV on average (about 80%).", "In a random 44 steps with a whole barrier, a harder search from another seed moved that by a mean 0.04 eV (3%), and lowered no highest saddle by over 0.05 eV, but in two it found only a barrier 0.3 or 0.5 eV (5 or 48%) higher. Of eight with a partial or stray path, it lowered one by 1.05 eV (75% of those barriers' mean). Of 11 with no barrier, it gave a saddle in one. ", "Energies are electronic ones, extrapolated to no smearing, with no zero-point, thermal or entropy terms and no spin–orbit coupling. They hold for this slab and coverage, and the slab's size wasn't varied for this case."], "doubts": ["Semilocal DFT spreads an unpaired electron too widely, which usually lowers a radical's barriers, and can remove them.", "The alloy is one random arrangement, with each layer half Ge and every dimer Si–Ge, whereas Ge gathers at a real face."], "reacting_bonds": {"mechanism_searched": "The radical binds to the reacting Si atom, and the bond parts. An attack on the bond's other atom is another step.", "site_and_mechanism": "directly", "bonds_to_form": ["Si49–H81"], "bonds_to_break": ["Si49–Ge52"]}, "outcome": "No barrier was found along this path. DFT followed it to the reacted state. It starts 0.06 eV below the reactants apart, with the gas's nearest atom 2.5 Å from one of the surface's. The etchant was led in along one line, and was let go 1.8 Å from the atom at which it was aimed. From any point to a later one the energy rose by no more than 0.01 eV. A free etchant may well be drawn to another atom first.", "values": [{"quantity": "barrier from the path's start to its end", "definition": "No saddle was found, in r²SCAN+rVV10. The other methods didn't test that.", "eV": {"r²SCAN+rVV10": 0.0}}, {"quantity": "reaction energy", "definition": "The energy of the path's end less that of the reactants apart. It's negative where the step releases energy. The product is the minimum in which this path ends, and may not be the lowest.", "eV": {"r²SCAN+rVV10": -1.48, "HSE06-D3(BJ)": -1.41, "rev-vdW-DF2": -1.58, "RPBE": -1.32, "ωB97M-V on a cluster": -1.53}, "agreement": "The slab's 3 methods with dispersion agree on the sign, and span 0.17 eV, or 11% of r²SCAN+rVV10's value. RPBE, without dispersion, has the same sign as r²SCAN+rVV10.", "zero_point_term_to_add_eV": {"r²SCAN+rVV10": 0.18}}], "notes": ["A separate search over sites and conformers found no product of this equation alone that lies more than 0.05 eV below this path's."], "states": {"about": "All of these are r²SCAN+rVV10's, unless a key names another method. An atom's number is its place in the cell, and a bonded neighbour is any atom within about 1.3 times the sum of the covalent radii, which at a saddle can be a mere contact. Energies count from the surface before the step, with any arriving gas far away. Stiff vibrations are the harmonic ones above 1300 cm⁻¹, of the atoms around the reacting bonds alone. Bader's charges are left out where their basins were doubtful, and on a slab with covalent bonds between like atoms, where their signs can mislead. Löwdin's are on another scale, and are too positive by the electrons that their orbitals miss, as their mean shows. Atoms' moments are Hirshfeld's. A slab's gap and edges are those of the whole thin slab at its k-points, surface states and underside included, so they aren't the material's own. Those points omit Γ, so they can overstate even the slab's gap, and serve only to compare states. The dipole is the whole cell's, and is positive where its positive end is on top.", "in_order": [{"state": "the surface before the step", "is": "a minimum", "lengths_Å": {"Si49–Ge52": 2.45}, "stiff_vibrations_per_cm": [2055, 2159], "bonded_neighbours_Å": {"Si49": "H73 1.49, Si42 2.36, Ge41 2.40, Ge52 2.45", "Ge52": "H76 1.54, Ge44 2.44, Ge45 2.45, Si49 2.45"}, "loewdin_charges_e": {"Si49": 0.2, "Ge52": 0.08, "mean of all atoms": 0.03}, "gap_eV": {"r²SCAN+rVV10": 1.68, "HSE06-D3(BJ)": 2.07}, "band_edges_from_the_vacuum_eV": {"r²SCAN+rVV10": {"highest_filled": -5.06, "lowest_empty": -3.38}, "HSE06-D3(BJ)": {"highest_filled": -5.27, "lowest_empty": -3.2}}, "dipole_e_Å": 0.01}, {"state": "the arriving gas", "is": "an atom of H", "bonded_neighbours_Å": {"H81": "none"}, "loewdin_charges_e": {"H81": 0.0, "mean of all atoms": 0.0}, "moments_muB": {"molecule": 1.0, "H81": 1.0}}, {"state": "the path's start", "is": "no minimum, but the outer end of the line along which the etchant was led", "energy_eV": -0.06, "lengths_Å": {"Si49–H81": 3.4, "Si49–Ge52": 2.45}}, {"state": "the path's end", "is": "a minimum", "energy_eV": -1.48, "lengths_Å": {"Si49–H81": 1.49, "Si49–Ge52": 4.01}, "stiff_vibrations_per_cm": [1987, 2154, 2171], "bonded_neighbours_Å": {"Si49": "H81 1.49, H73 1.49, Si42 2.35, Ge41 2.39", "Ge52": "H76 1.55, Ge44 2.42, Ge45 2.43", "H81": "Si49 1.49"}, "loewdin_charges_e": {"Si49": 0.29, "Ge52": 0.07, "H81": -0.06, "mean of all atoms": 0.03}, "moments_muB": {"cell": 1.0, "Ge52": 0.59}, "gap_eV": {"r²SCAN+rVV10": 1.11, "HSE06-D3(BJ)": 1.48}, "dipole_e_Å": 0.0}]}, "structures": {"about": "Positions in Å of the reacting groups and the atoms that hold them, with the vacuum along +z. The minima and saddles are r²SCAN+rVV10's. The slab is periodic in its plane, so two bonded atoms may be printed a cell apart.", "the path's start": "Ge41 4.23 4.08 13.94; Si42 6.99 6.84 13.85; Ge44 6.83 1.44 13.93; Ge45 9.63 4.24 13.85; Si49 6.07 5.07 15.11; Ge52 7.78 3.32 15.16; H73 5.72 5.48 16.50; H76 8.19 2.98 16.60; H81 7.29 4.73 18.26", "the path's end": "Ge41 4.20 4.10 13.95; Si42 6.96 6.88 13.85; Ge44 6.84 1.39 13.93; Ge45 9.67 4.22 13.86; Si49 5.52 5.64 15.23; Ge52 8.32 2.77 15.27; H73 4.58 6.60 15.88; H76 9.28 1.85 16.07; H81 6.26 4.93 16.31"}, "run_times": ["search for the step's paths with the learned potential PET-MAD and D3(BJ), 2 runs (81 atoms): 283 to 819 s each on 16 vCPUs (AMD EPYC).", "starts for a second search with the learned potential PET-MAD and D3(BJ), 2 runs (81 atoms): 79 to 151 s each on 8 vCPUs (AMD EPYC).", "searches for saddles and their ends with a learned potential, and not DFT, 2 runs (81 atoms): 55 to 108 s each on one shared H100.", "r²SCAN+rVV10 relaxation, with the learned potential PET-MAD choosing the steps, 4 runs (80 to 81 atoms): 45 to 435 s each on 16 vCPUs (AMD EPYC).", "r²SCAN+rVV10 single point, with a search for lower electronic states, 8 runs (80 to 81 atoms): 102 to 416 s each on 16 vCPUs (AMD EPYC, Intel Xeon).", "r²SCAN+rVV10 relaxation of a molecule in the DFT code, with the learned potential PET-MAD choosing the steps (1 atoms): 36 s on 8 vCPUs (AMD EPYC).", "r²SCAN+rVV10 single point of a molecule in the DFT code, with a search for lower electronic states (1 atoms): 39 s on 8 vCPUs (AMD EPYC).", "r²SCAN+rVV10 search for saddles and their ends in the DFT code, with the learned potential PET-MAD choosing the steps, 2 runs (81 atoms): 383 to 1,936 s each on 16 vCPUs (AMD EPYC, Intel Xeon).", "search for the lowest product with the learned potential PET-MAD and D3(BJ) (81 atoms): 149 s on 16 vCPUs (AMD EPYC).", "rev-vdW-DF2 single point of a molecule in the DFT code, with a search for lower electronic states (1 atoms): 11 s on 8 vCPUs (AMD EPYC).", "RPBE single point of a molecule in the DFT code, with a search for lower electronic states (1 atoms): 8 s on 8 vCPUs (AMD EPYC).", "HSE06-D3(BJ) single point of a molecule in the DFT code, with a search for lower electronic states (1 atoms): 8 s on 8 vCPUs (AMD EPYC).", "rev-vdW-DF2 single point, with a search for lower electronic states, 4 runs (80 to 81 atoms): 64 to 106 s each on 16 vCPUs (AMD EPYC).", "RPBE single point, with a search for lower electronic states, 4 runs (80 to 81 atoms): 60 to 119 s each on 16 vCPUs (AMD EPYC, Intel Xeon).", "HSE06-D3(BJ) single point, with a search for lower electronic states, 3 runs (80 to 81 atoms): 15 to 19 s each on one H200.", "r²SCAN+rVV10 force constants by finite differences in the DFT code, 5 runs (80 to 81 atoms): 272 to 1,191 s each on 16 vCPUs (AMD EPYC).", "r²SCAN+rVV10 force constants by finite differences in the DFT code (1 atoms): 29 s on 8 vCPUs (AMD EPYC).", "single points of a molecule or a capped cluster in HSE06-D3(BJ), ωB97M-V, r²SCAN+rVV10, in a triple-zeta basis, in the DFT code, 5 runs (1 to 26 atoms): 4 to 187 s each on 8 vCPUs (AMD EPYC, Intel Xeon).", "search for open lines to the bond with the learned potential PET-MAD and D3(BJ) (81 atoms): 149 s on 16 vCPUs (Intel Xeon).", "r²SCAN+rVV10 search for a direct attack in the DFT code, with the learned potential PET-MAD choosing the steps, 5 runs (81 atoms): 594 to 1,893 s each on 16 vCPUs (AMD EPYC, Intel Xeon).", "first guesses at the step's saddles with the learned potential PET-MAD and D3(BJ) (81 atoms): 102 s on 16 vCPUs (Intel Xeon).", "relaxations with a learned potential, and not DFT (81 atoms): 26 s on one shared H100.", "checks of the proposed structures with the learned potential PET-MAD and D3(BJ) (81 atoms): 14 s on 8 vCPUs (AMD EPYC).", "search for an intact product with the learned potential PET-MAD and D3(BJ) (81 atoms): 309 s on 16 vCPUs (AMD EPYC).", "HSE06-D3(BJ) single point, with a search for lower electronic states (81 atoms): 352 s on 16 vCPUs (AMD EPYC)."]}